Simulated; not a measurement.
{"formula": "La2Mn3FeGe4", "space_group": "P-4m2", "property": "altermagnetism and spin splitting", "method": {"name": "r²SCAN", "program": "dft", "known_error": "Its classing of a given order agreed with a second analysis for all 137 antiferromagnets in our tests, so it is as sure as the calculated order and structure."}, "notes": ["These values belong to the calculated collinear order, which may well not be the real one, and another order would have others.", "The remaining notes are on the crystal's structure and ground state.", "r²SCAN puts the magnetic metals Cr, Fe and Co too low in energy beside many of their compounds, so one that has been made can seem unstable, most of all where that element is among its competing phases.", "r²SCAN can give a metal moments that are too large, or that the real one lacks, and can choose the wrong order."], "caution": "The crystal's structure or ground state is in some doubt; see the notes after the results.", "structure": {"cell": {"a": 4.226, "c": 10.853}, "sites": [["La", "2g", 0, 0.5, 0.2553], ["Mn", "1a", 0, 0, 0], ["Mn", "1b", 0.5, 0.5, 0], ["Mn", "1c", 0.5, 0.5, 0.5], ["Fe", "1d", 0, 0, 0.5], ["Ge", "2g", 0, 0.5, 0.6212], ["Ge", "2g", 0, 0.5, 0.8671]], "relaxed_in": "r²SCAN", "starting_structure": "a guess, made by putting other elements into another crystal's structure, and relaxing or resizing it with learned potentials"}, "values": {"is_altermagnet": false, "largest_spin_moment_within_a_sphere_μB": 3.76}, "ground_state": {"method": "r²SCAN", "program": "dft", "energy_above_hull_meV_per_atom": 21, "magnetic_order": "antiferromagnetic", "kind_of_order_is_decided_in_this_method": false}, "notes_on_the_results": {"notes": ["In the calculated order, spins are opposed in all of the Fe–Mn3 pairs at 2.99 Å and in all of the Mn1–Mn2 pairs at 2.99 Å. An element's sites are numbered as they come in the structure. The real crystal's pattern can be another.", "It isn't an altermagnet, since a translation takes one spin's atoms to the other's, which makes the two spins' bands the same at every k-point. None of the orders that were searched is one.", "The remaining notes are on the crystal's structure and ground state.", "The magnetic order is undecided, since the lowest states are too close to rank with confidence.", "In its magnetic order, a distortion shifts atoms by up to 0.03 Å, which is averaged out in the structure that is given."]}}